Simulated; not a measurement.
{"formula": "DyMoO4Cl", "space_group": "C2/m", "property": "a calculation that gave no result", "of": {"calculation": "a search for hops in a learned potential", "settings": {"ion": "Dy", "by": "vacancy"}}, "method": {"name": "a search for hops in a learned potential, for the crystal as relaxed in r²SCAN", "program": "UPET 0.3.1, and our DFT code"}, "notes": ["The remaining notes are on the crystal's structure and ground state.", "Dy is calculated as trivalent, with its 4f electrons held in the core, so their moment and levels are left out. Its PAW file is pslibrary's, regenerated with an added f projector that was set by agreement with VASP.", "The gap in r²SCAN is usually too narrow, but the 4f levels that are left out, above all Pr's and Tb's, can really lie inside a wide gap, and make the real one narrower still."], "structure": {"cell": {"a": 10.223, "b": 7.224, "c": 6.82, "beta": 107.25}, "sites": [["Dy", "4i", 0.2229, 0, 0.1105], ["Mo", "4i", 0.3625, 0, 0.7315], ["O", "4i", 0.2953, 0, 0.4654], ["O", "4i", 0.4584, 0, 0.2007], ["O", "8j", 0.1997, 0.3106, 0.1529], ["Cl", "4i", 0.0092, 0, 0.7636]], "relaxed_in": "r²SCAN", "starting_structure": "a calculated one from the Materials Project"}, "ground_state": {"method": "r²SCAN", "program": "our DFT code", "energy_above_hull_meV_per_atom": 0, "magnetic_order_without_4f_moments": "none"}, "notes_on_the_results": {"notes": ["No barrier is given for Dy by vacancies, since the search in the learned potential failed to reach the saddle of a hop that may decide the barrier. So DFT had no sound path to calculate. The search ran in the learned potential PET-OMat, in a supercell of 56 atoms that repeats every 9.9 Å, with the crystal's lattice held. The vacancy and its saddles were then relaxed again in a cell of 280 atoms (16.1 Å), whose energies are given. The potential has no notion of charge. The vacancy is on a single site (1 atom of Cl has moved 2.1 Å). Energies are counted from the vacancy's lowest form. The lowest hops are one of 4.02 Å, with its saddle at 2.31 eV in the smaller cell; one of 6.28 Å along [2 0 −1], at 3.15 eV in the smaller cell. A saddle that is given only for the smaller cell couldn't be followed into the larger. Of 4 candidate hops, 2 were followed to a saddle. As the potential relaxes them, without DFT, the hops that it followed to a saddle cross the crystal along b at 2.31 eV, which is at best an upper limit. That figure doesn't count as a value. Halfway along, and roughly relaxed by the potential in the smaller cell, one hop whose saddle wasn't reached lies at 2.90 eV. The search broke down there, so that is no result. Every barrier, place, length and energy here, but the perfect crystal's, comes from structures that the learned potential relaxed and DFT didn't. Fixed settings of the search for hops, unless a run says otherwise: BFGS relaxes the defect's forms to 0.015 eV/Å or for 150 steps, whichever comes first. Each hop is first relaxed halfway along, in up to 5 of the roomiest ways past the atoms in between. Only hops that may bear on a barrier, and a few more, get a band, by one of those ways. Another way gets one only if its middle lies below that band's top, so a lower way can be missed. A band starts with 5 to 9 images between its ends, and has springs of 1 eV/Å² and the improved tangent. FIRE moves it to 0.3 eV/Å or for 25 steps, and then, with its top image climbing and looser limits for the others, to 0.04 eV/Å or for 80 steps. A band that passes a resting place is split there. A top image that hasn't settled is then moved on its own, by BFGS. A hop is given up if its ends relax to other places, if over 0.12 eV/Å is left on its top image, or if an atom jumps over 2.2 Å between images. In a larger cell BFGS relaxes each form and saddle to 0.01 eV/Å or for 110 steps, with a saddle kept from moving along its unstable mode, or along its band if none is found. It counts as lost there if its fastest atom's distance to one of its 4 nearest neighbours changes by over 0.3 Å. Any band still running 120 minutes into the search is stopped, and so is any relaxation at 180 minutes. Fixed settings of the denser bands in PET-OMat: up to 12 hops that still have no saddle, and may decide the easiest path or the barrier that was asked for, get such bands from two starts, and keep the lower. Those have 7 to 35 images between their ends, whatever number the run has set, and springs of 5 eV/Å². FIRE moves them whole for up to 250 steps, and only then do their top images climb, by BFGS. They are given up 220 minutes into the search, and in this potential the search's other two limits on time are 180 minutes longer than usual. Within one search, any second potential only recalculates the energies, with no atom moved, and its figures aren't given here."]}, "run_times": {"this_calculation": ["The learned potential PET-OMat, relaxations and nudged elastic bands for a vacancy's hops, then single points of the smaller cell in MACE-MPA-0 (55 atoms, at least 2 paths, minima and saddles relaxed again with 279 atoms): 85 min on 16 vCPUs (AMD EPYC)."]}}